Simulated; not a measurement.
{"formula": "Ta4InC2S", "space_group": "P-6m2", "property": "Bader charges", "method": {"name": "r²SCAN, with Bader's analysis of the density", "program": "our DFT code", "known_error": "In our tests on over 100 crystals, our DFT code's and VASP's mean charges of an element differed by 0.01 e in the median, and by about 0.3 e at most, in perchlorates, where our DFT code's match a calculation with all the electrons."}, "notes": ["Sites are numbered by element in the order of the structure's list, and are given only where an element's atoms differ by 0.05 e or more.", "A Bader charge is not an oxidation state: in a salt it's usually smaller, and in an alloy it also counts how the atoms share the space.", "Our own script averages the atoms' charges, and gives any maximum of the density on a bond between two like atoms of a non-metal or metalloid to those atoms.", "Electrons between the atoms, as in an electride, count as an atom's unless the density has a maximum there.", "The values leave out spin–orbit coupling."], "values": {"mean_charges_e": {"Ta": 1.49, "In": -0.54, "C": -2.04, "S": -1.33}, "charges_of_unlike_sites_e": {"Ta1": 1.66, "Ta2": 1.31}, "mean_basin_volumes_Å3": {"Ta": 13.3, "In": 22.9, "C": 11.3, "S": 17.9}}, "structure": {"cell": {"a": 3.23, "c": 12.91}, "sites": [["Ta", "2g", 0, 0, 0.3614], ["Ta", "2h", "1/3", "2/3", 0.1847], ["In", "1a", 0, 0, 0], ["C", "2i", "2/3", "1/3", 0.2711], ["S", "1d", "1/3", "2/3", 0.5]], "relaxed_in": "r²SCAN", "starting_structure": "a calculated one from the Open Quantum Materials Database"}, "ground_state": {"method": "r²SCAN", "program": "our DFT code", "energy_above_hull_meV_per_atom": 100, "magnetic_order": "none"}, "run_times": {"this_property": ["Our DFT code, r²SCAN single point with Bader charges (8 atoms, 900 k-points): 36 s on 4 vCPUs (Intel Xeon)."]}}